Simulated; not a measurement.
{"formula": "YAuGe", "space_group": "P6_3mc", "property": "relaxed structure and ground state", "method": {"name": "revPBE+D3", "program": "dft", "in_general": "The crystal is relaxed with density functional theory in a plane-wave PAW code, using revPBE+D3, with spin. That is revPBE, a GGA functional, with the D3(BJ) correction for dispersion forces. DFT starts from a learned potential's guess (PET-MAD or PET-OMat) where that lies near the starting structure, and from the starting structure too where the guess goes far. A few collinear magnetic orders are tried wherever a moment survives, and the relaxation keeps the starting symmetry unless such an order lowers it. All this is at 0 K, for perfectly ordered crystals, without zero-point energy, spin–orbit coupling or a Hubbard U."}, "structure": {"cell": {"a": 4.42, "c": 7.124}, "sites": [["Y", "2a", 0, 0, 0], ["Au", "2b", "1/3", "2/3", 0.2131], ["Ge", "2b", "1/3", "2/3", 0.7928]], "relaxed_in": "revPBE+D3", "starting_structure": "a measured one from the Crystallography Open Database", "before_relaxation": {"space_group": "P6_3mc", "cell": {"a": 4.41, "c": 7.309}, "sites": [["Y", "2a", 0, 0, 0], ["Au", "2b", "1/3", "2/3", 0.2159], ["Ge", "2b", "1/3", "2/3", 0.7909]]}}, "values": {"volume_Å3_per_atom": 20.08, "density_g_per_cm3": 9.88, "formation_energy_eV_per_atom": -0.893, "band_gap_eV": 0.0, "magnetic_order": "none"}, "measured": ["Measured at an unlisted temperature: a = 4.410 Å and c = 7.309 Å (Schnelle et al., Journal of Physics Condensed Matter, 1997; COD 1510171). The relaxed volume is 2.1% smaller. In the measured cell, the relaxed fractional coordinates put every atom within 0.02 Å of its measured place."], "notes_on_the_results": {"notes": ["Relaxed YAuGe: space group P6_3mc, 6 atoms in the primitive cell, 20.08 Å³ per atom, 9.88 g/cm³", "Neighbours: Y has 6 Ge (3 at 2.95 and 3 at 3.30 Å), 6 Au (3 at 2.97 and 3 at 3.27 Å) and 2 Y at 3.56 Å. Au has 4 Ge (3 at 2.61 and 1 at 2.99 Å) and 6 Y (3 at 2.97 and 3 at 3.27 Å). Ge has 4 Au (3 at 2.61 and 1 at 2.99 Å) and 6 Y (3 at 2.95 and 3 at 3.30 Å).", "Formation energy: −0.893 eV per atom, from hcp Y (space group P6_3/mmc), fcc Au (space group Fm-3m) and Ge (space group Fd-3m).", "Magnetism: no moments. No lower state came from starting with parallel spins.", "Band gap (revPBE+D3): none, as the valence and conduction bands overlap, by at least 0.64 eV. The density of states at the Fermi level, averaged over about 0.1 eV, is 0.14 per eV per atom."]}, "run_times": {"this_calculation": ["revPBE+D3 single point, 5 runs (6 atoms): from 8 s (320 k-points, light settings) to 15 s (847 k-points) on 4 vCPUs (Intel Xeon), summing to 57 s.", "revPBE+D3 relaxation (6 atoms, 405 k-points, 7 steps): 25 s on 4 vCPUs (Intel Xeon).", "revPBE+D3 single point with band energies, 3 runs (6 atoms, 486 k-points): from 13 s (bands at 13 k-points) to 42 s (bands at 474 k-points) on 4 vCPUs (Intel Xeon), summing to 82 s.", "s-dftd3, D3 dispersion energies at several volumes (6 atoms): 1 s on 4 vCPUs (Intel Xeon).", "Together these used 11 vCPU-minutes."]}}